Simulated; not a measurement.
{"formula": "Ca2BiCrO6", "space_group": "P2_1/m", "property": "Bader charges", "method": {"name": "r²SCAN+U (U = 1 eV on Cr), with Bader's analysis of the density", "program": "our DFT code", "known_error": "In our tests on over 100 crystals, our DFT code's and VASP's mean charges of an element differed by 0.01 e in the median, and by about 0.3 e at most, in perchlorates, where our DFT code's match a calculation with all the electrons."}, "notes": ["Sites are numbered by element in the order of the structure's list, and are given only where an element's atoms differ by 0.05 e or more.", "A Bader charge is not an oxidation state: in a salt it's usually smaller, and in an alloy it also counts how the atoms share the space.", "Our own script averages the atoms' charges, and gives any maximum of the density on a bond between two like atoms of a non-metal or metalloid to those atoms.", "The values leave out spin–orbit coupling.", "The remaining notes are on the crystal's structure and ground state.", "In our tests on oxides, the gap in r²SCAN with a U missed measured ones by 0.5 eV on average, and was about as often too wide as too narrow.", "r²SCAN+U can choose the wrong magnetic order, or give one to a crystal that really has none."], "values": {"mean_charges_e": {"Ca": 1.6, "Bi": 2.59, "Cr": 1.89, "O": -1.28}, "charges_of_unlike_sites_e": {"O1": -1.27, "O2": -1.33, "O3": -1.26, "O4": -1.28}, "mean_basin_volumes_Å3": {"Ca": 11.5, "Cr": 8.0, "Bi": 12.1, "O": 13.2}}, "structure": {"cell": {"a": 5.441, "b": 7.956, "c": 5.654, "beta": 89.84}, "sites": [["Ca", "2e", 0.0198, 0.25, 0.4243], ["Ca", "2e", 0.4917, 0.25, 0.9542], ["Cr", "2a", 0, 0, 0], ["Bi", "2d", 0.5, 0, 0.5], ["O", "2e", 0.614, 0.25, 0.542], ["O", "2e", 0.9052, 0.25, 0.0328], ["O", "4f", 0.1912, 0.0554, 0.7034], ["O", "4f", 0.2983, 0.056, 0.1963]], "relaxed_in": "r²SCAN+U (U = 1 eV on Cr)", "starting_structure": "a guess, made by putting other elements into a known structure and scaling its cell"}, "ground_state": {"method": "r²SCAN+U", "program": "our DFT code", "energy_above_hull_meV_per_atom": 117, "magnetic_order": "antiferromagnetic"}, "notes_on_the_results": {"notes": ["The remaining notes are on the crystal's structure and ground state.", "The crystal lies 117 meV per atom above another structure of this formula, one from OQMD in space group Cmc2_1."]}, "run_times": {"this_property": ["Our DFT code, r²SCAN+U single point with Bader charges (20 atoms, 150 k-points, spin-polarised): 47 s on 16 vCPUs (AMD EPYC)."]}}